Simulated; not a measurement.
{"material": "amorphous SiO₂/largely crystalline HfO₂ with an oxide layer of 75% U and 25% Te", "family": "dipole layers between amorphous silica and largely crystalline hafnia", "design": {"dopant": "Te", "codopant": "U", "share": 75}, "added_cations_1e14_per_cm2": {"Te": 1.81, "U": 5.44}, "method": "Learned potentials made this structure. NEP89 quenched the two films, and PET-MAD relaxed them, and then, with every mass set to 25 u, melted the middle of the stack at 5000 K, held it at 3200 K for 4.5 ps, cooled it to 1400 K in 9 ps and then to 100 K, and relaxed it. r²SCAN at 500 eV (PAW, Γ point, dipole correction) then relaxed it for up to 12 steps, towards 0.12 eV/Å. Atoms tagged 0 stayed where the potentials put them, and those tagged 2 moved as one body. The undoped stacks' and crystalline oxides' values were calculated beforehand in the DFT code, with the same PAW files. A threshold shift is the vacuum step of a blank, which is the same stack with a layer of HfO₂, less this stack's.", "check_against_measurements": "This method missed its check: for six elements, differences between mean shifts were 0.32 V off, where 0.25 was allowed and predicting no change gives 0.44. That supports a large change's direction, and not its size. The other quantities are unchecked. No measured shift was compared for Te. No measured shift was compared for U.", "limits": "There is no silicon channel, gate metal or fixed charge, and the layer was put at the interface by hand. The potentials have no explicit long-range electrostatics. PET-MAD's energies favour large dipoles more than r²SCAN's do, so it probably exaggerates differences between layers. The slab's free faces can set its gap. The melt's height is fixed by an assumed volume for each oxide, which the added thickness mostly repeats.", "note": "This is one small glass. Its step scatters from glass to glass by 0.6 to 1.2 V, depending on the layer, so only the mean of many is a prediction. A state's shares are as the DFT code divides it among the atoms, and another division would give other shares.", "zero_of_the_shifts": "The blank only adds HfO₂ to HfO₂, which should shift nothing, yet its vacuum step lies 0.26 ± 0.05 V from that of the stack with no layer, for an unknown cause. So the zero of these shifts is unsure by about that much, and those from the blank were mostly more negative than the measured ones.", "threshold_shift_of_all_cells_V": {"mean": -0.305, "standard_error": 0.071, "cells": 121, "mean_from_the_stack_with_no_layer": -0.029}, "r2SCAN": {"vacuum_step_hafnia_less_silica_eV": -0.255, "slab_gap_eV": 0.481, "highest_filled_state_shares": {"O": 0.95, "Si": 0.0, "Hf": 0.05, "Te": 0.0, "U": 0.0}, "lowest_empty_state_shares": {"O": 0.09, "Si": 0.0, "Hf": 0.0, "Te": 0.0, "U": 0.91}, "threshold_shift_V": -1.651, "largest_force_left_eV_per_angstrom": 0.489, "dopants": {"Te": {"effective_coordination_number": 2.95, "oxygen_bond_angstrom": 1.886, "share_of_its_oxygens_on_Si": 0.0, "share_of_its_oxygens_on_Hf": 0.83}, "U": {"effective_coordination_number": 4.39, "oxygen_bond_angstrom": 2.006, "share_of_its_oxygens_on_Si": 0.27, "share_of_its_oxygens_on_Hf": 0.5}}, "Si_O_Si_bridges": 40, "oxygens_on_one_Si": 16, "O_O_bonds": 0}, "structure_from_the_learned_potentials": {"cell_angstrom": [10.5, 10.5, 31.0], "elements": "O O O O O Si O Si O O O O Si O Si O Si O Si O O O O Si O Si Si Si O Si O O O Si O Si Si O Si Si O O Si O O Si O Si O O O O O O O Si Si O O O O Si O O O O O O Si O O Si O Hf O O O O Hf Hf O O Hf O O Hf O O Hf O Hf O O O O O Hf O Hf O O O O O O O Hf O O O Hf Hf Hf O O Hf O Hf Hf O O O Hf Hf Hf O O O O O O Hf Hf Hf O O Hf O O O O O O Hf O O O Te O U Te O O U U O O O O O O O O U O O O O U O O U O O", "tags": "000101110101011001100000000101101110000000101101110011000101111110111101122221211211221121212222121122221221211221121212221111222112111211111212111111111111111111111111111111", "positions_angstrom": [[1.98, 3.914, 8.155], [7.871, 2.614, 8.273], [5.545, 5.747, 6.777], [3.886, 7.611, 12.369], [4.013, 0.08, 6.197], [1.258, 4.22, 13.684], [4.347, 7.428, 9.747], [1.862, 5.651, 11.159], [9.98, 6.447, 5.396], [8.25, 3.75, 10.619], [4.756, 4.007, 8.545], [6.478, 3.338, 12.486], [0.583, 4.335, 8.885], [8.912, 1.169, 10.41], [3.336, 7.938, 10.915], [0.914, 9.46, 9.135], [7.845, 2.907, 6.658], [2.392, 4.305, 14.823], [2.126, 10.428, 9.714], [8.814, 4.104, 6.137], [8.344, 1.584, 5.823], [6.611, 7.559, 8.454], [1.002, 4.284, 5.742], [5.262, 9.753, 6.813], [1.362, 9.98, 6.621], [8.335, 0.04, 6.345], [10.143, 5.045, 6.236], [9.244, 0.444, 11.841], [5.351, 8.254, 6.19], [3.739, 4.447, 15.708], [2.11, 3.9, 19.946], [2.798, 0.661, 8.449], [9.818, 9.727, 17.65], [6.458, 9.946, 11.96], [4.539, 2.837, 10.812], [9.176, 7.733, 6.034], [5.084, 4.227, 6.975], [10.095, 8.07, 7.331], [2.203, 3.553, 6.567], [0.196, 9.522, 7.686], [6.27, 3.27, 6.408], [4.989, 9.603, 8.4], [5.353, 2.19, 12.031], [9.394, 0.018, 7.6], [2.608, 9.71, 13.281], [4.593, 4.293, 10.118], [2.123, 1.965, 6.262], [9.492, 8.883, 18.981], [5.933, 7.205, 14.044], [5.932, 5.088, 10.629], [6.756, 10.362, 6.684], [8.835, 9.25, 5.416], [7.137, 2.095, 19.6], [9.344, 1.7, 12.925], [10.26, 2.956, 9.058], [2.582, 0.539, 6.85], [6.294, 7.138, 6.907], [3.132, 9.508, 10.577], [7.734, 7.048, 6.226], [1.469, 5.542, 12.734], [8.071, 9.902, 12.256], [7.147, 4.523, 11.534], [6.25, 8.94, 10.707], [1.893, 7.214, 10.773], [1.877, 1.151, 10.756], [10.331, 5.324, 7.838], [3.267, 5.018, 10.681], [0.673, 4.986, 10.327], [8.794, 2.584, 9.611], [4.295, 1.741, 13.186], [3.7, 4.014, 6.159], [5.572, 8.415, 9.358], [9.681, 6.928, 14.507], [1.929, 7.412, 24.077], [5.427, 0.729, 25.604], [0.179, 1.042, 23.778], [5.426, 3.536, 25.542], [0.015, 9.454, 14.892], [8.93, 2.162, 24.072], [3.767, 3.436, 21.358], [4.299, 10.065, 15.503], [1.927, 0.729, 25.6], [2.64, 2.78, 18.338], [4.463, 5.894, 15.71], [5.431, 8.789, 25.551], [5.43, 7.413, 24.081], [1.923, 7.363, 21.758], [2.661, 0.954, 19.43], [3.68, 10.078, 25.176], [2.013, 2.393, 21.947], [0.181, 10.08, 25.174], [7.176, 6.875, 16.358], [3.679, 1.044, 23.784], [8.93, 5.977, 25.602], [5.424, 5.976, 25.604], [7.183, 8.821, 23.599], [0.219, 8.542, 21.477], [0.179, 6.296, 23.782], [4.16, 8.42, 14.166], [5.514, 7.585, 21.97], [1.928, 5.976, 25.598], [3.679, 6.296, 23.782], [1.925, 3.536, 25.537], [7.178, 6.297, 23.789], [6.815, 10.12, 21.119], [3.672, 3.566, 23.587], [0.176, 4.825, 25.167], [3.424, 9.092, 20.047], [0.179, 8.816, 23.596], [0.34, 4.851, 17.891], [0.203, 3.22, 21.305], [3.675, 4.826, 25.168], [5.428, 2.162, 24.075], [0.046, 5.12, 20.925], [10.25, 4.05, 14.245], [7.18, 10.079, 25.18], [1.441, 10.186, 21.673], [1.928, 2.161, 24.068], [7.168, 8.237, 20.962], [1.932, 8.787, 25.546], [8.928, 3.538, 25.541], [0.174, 3.567, 23.584], [5.116, 1.335, 15.102], [0.294, 0.343, 16.319], [1.103, 5.831, 19.406], [9.66, 9.795, 20.323], [7.177, 3.57, 23.589], [7.179, 1.047, 23.791], [8.931, 8.788, 25.554], [7.874, 3.494, 17.566], [10.076, 2.575, 19.548], [7.177, 4.827, 25.173], [7.19, 1.472, 21.423], [3.836, 7.146, 20.911], [5.363, 10.392, 18.536], [8.934, 0.73, 25.601], [9.845, 3.153, 17.741], [6.52, 1.379, 16.644], [4.416, 8.085, 16.992], [2.034, 9.863, 17.121], [6.148, 0.942, 11.416], [3.688, 8.82, 23.594], [0.183, 7.716, 19.409], [8.93, 7.415, 24.082], [7.821, 5.559, 12.564], [3.022, 6.506, 19.115], [9.433, 1.862, 16.006], [3.131, 0.137, 21.127], [5.391, 2.24, 21.94], [6.075, 2.687, 18.004], [0.745, 8.1, 13.833], [3.335, 4.322, 17.279], [4.851, 3.322, 15.388], [7.67, 6.596, 14.53], [3.756, 10.067, 17.808], [5.546, 7.39, 19.509], [8.903, 7.67, 21.917], [6.966, 1.527, 14.225], [2.259, 7.653, 14.845], [1.077, 2.019, 17.345], [1.554, 1.185, 14.705], [5.568, 9.666, 13.255], [3.981, 1.652, 17.123], [5.099, 6.492, 17.73], [7.628, 4.385, 15.095], [8.988, 2.204, 21.968], [1.546, 3.004, 12.643], [4.518, 2.889, 19.448], [1.92, 0.996, 12.82], [5.897, 4.922, 18.35], [4.214, 5.25, 21.308], [8.442, 2.866, 14.287], [0.166, 10.257, 12.068], [8.056, 8.158, 19.118]]}, "structure_after_r2SCAN": {"cell_angstrom": [10.5, 10.5, 31.0], "elements": "O O O O O Si O Si O O O O Si O Si O Si O Si O O O O Si O Si Si Si O Si O O O Si O Si Si O Si Si O O Si O O Si O Si O O O O O O O Si Si O O O O Si O O O O O O Si O O Si O Hf O O O O Hf Hf O O Hf O O Hf O O Hf O Hf O O O O O Hf O Hf O O O O O O O Hf O O O Hf Hf Hf O O Hf O Hf Hf O O O Hf Hf Hf O O O O O O Hf Hf Hf O O Hf O O O O O O Hf O O O Te O U Te O O U U O O O O O O O O U O O O O U O O U O O", "tags": "000101110101011001100000000101101110000000101101110011000101111110111101122221211211221121212222121122221221211221121212221111222112111211111212111111111111111111111111111111", "positions_angstrom": [[1.98, 3.914, 8.155], [7.871, 2.614, 8.273], [5.545, 5.747, 6.777], [4.006, 7.582, 12.347], [4.013, 0.08, 6.197], [1.283, 4.084, 13.692], [4.299, 7.407, 9.702], [1.848, 5.616, 11.194], [9.98, 6.447, 5.396], [8.235, 3.686, 10.669], [4.756, 4.007, 8.545], [6.391, 3.215, 12.484], [0.583, 4.335, 8.885], [8.931, 1.128, 10.377], [3.351, 7.916, 10.93], [0.914, 9.46, 9.135], [7.845, 2.907, 6.658], [2.414, 4.134, 14.815], [2.132, 10.41, 9.711], [8.814, 4.104, 6.137], [8.344, 1.584, 5.823], [6.611, 7.559, 8.454], [1.002, 4.284, 5.742], [5.262, 9.753, 6.813], [1.362, 9.98, 6.621], [8.335, 0.04, 6.345], [10.143, 5.045, 6.236], [9.274, 0.354, 11.78], [5.351, 8.254, 6.19], [3.754, 4.081, 15.711], [2.266, 3.718, 20.038], [2.798, 0.661, 8.449], [9.935, 9.563, 17.806], [6.438, 9.917, 11.945], [4.473, 2.79, 10.747], [9.176, 7.733, 6.034], [5.084, 4.227, 6.975], [10.095, 8.07, 7.331], [2.203, 3.553, 6.567], [0.196, 9.522, 7.686], [6.27, 3.27, 6.408], [4.989, 9.603, 8.4], [5.28, 2.103, 11.936], [9.394, 0.018, 7.6], [2.669, 9.649, 13.283], [4.563, 4.268, 10.111], [2.123, 1.965, 6.262], [9.707, 8.747, 19.192], [5.972, 7.337, 14.231], [5.906, 5.023, 10.666], [6.756, 10.362, 6.684], [8.835, 9.25, 5.416], [7.27, 1.746, 19.648], [9.49, 1.606, 12.867], [10.26, 2.956, 9.058], [2.582, 0.539, 6.85], [6.294, 7.138, 6.907], [3.133, 9.485, 10.58], [7.734, 7.048, 6.226], [1.441, 5.425, 12.763], [8.051, 9.881, 12.203], [7.087, 4.398, 11.574], [6.185, 8.858, 10.746], [1.897, 7.2, 10.899], [1.831, 1.107, 10.767], [10.331, 5.324, 7.838], [3.252, 5.003, 10.694], [0.66, 5.004, 10.322], [8.798, 2.561, 9.611], [4.261, 1.598, 13.087], [3.7, 4.014, 6.159], [5.544, 8.391, 9.35], [9.623, 6.802, 14.629], [2.271, 7.222, 24.189], [5.768, 0.54, 25.716], [0.52, 0.853, 23.89], [5.767, 3.347, 25.654], [0.051, 9.318, 14.953], [9.271, 1.972, 24.184], [4.059, 3.233, 21.499], [4.329, 9.89, 15.532], [2.268, 0.54, 25.712], [2.747, 2.51, 18.498], [4.625, 5.459, 15.657], [5.772, 8.6, 25.662], [5.772, 7.224, 24.193], [2.244, 7.156, 21.839], [2.74, 0.647, 19.52], [4.021, 9.888, 25.288], [2.318, 2.205, 22.042], [0.522, 9.89, 25.286], [7.172, 6.574, 16.462], [4.02, 0.854, 23.896], [9.271, 5.787, 25.714], [5.766, 5.786, 25.716], [7.524, 8.632, 23.711], [0.598, 8.397, 21.618], [0.52, 6.106, 23.894], [4.071, 8.324, 14.188], [5.818, 7.395, 21.982], [2.269, 5.786, 25.71], [4.02, 6.107, 23.894], [2.267, 3.347, 25.649], [7.52, 6.108, 23.901], [7.102, 10.057, 21.362], [4.014, 3.376, 23.699], [0.518, 4.636, 25.278], [3.739, 8.89, 20.134], [0.52, 8.627, 23.708], [0.331, 4.71, 17.989], [0.498, 3.083, 21.444], [4.016, 4.636, 25.28], [5.769, 1.972, 24.187], [0.239, 4.969, 21.07], [10.278, 3.9, 14.312], [7.522, 9.89, 25.292], [1.884, 9.967, 21.914], [2.269, 1.972, 24.18], [7.547, 8.189, 21.36], [2.274, 8.598, 25.658], [9.269, 3.348, 25.653], [0.515, 3.378, 23.696], [5.26, 1.0, 14.886], [0.419, 0.113, 16.442], [1.206, 5.63, 19.494], [10.053, 9.684, 20.484], [7.518, 3.381, 23.701], [7.52, 0.857, 23.902], [9.272, 8.599, 25.666], [7.954, 3.099, 17.649], [10.248, 2.453, 19.685], [7.518, 4.637, 25.285], [7.504, 1.399, 21.556], [4.11, 6.917, 20.95], [5.563, 10.149, 18.488], [9.275, 0.541, 25.713], [9.966, 2.963, 17.888], [6.573, 1.134, 16.494], [4.332, 7.791, 16.922], [2.144, 9.641, 17.179], [6.107, 0.876, 11.316], [4.029, 8.63, 23.706], [0.38, 7.547, 19.519], [9.272, 7.226, 24.194], [7.692, 5.443, 12.672], [3.131, 6.259, 19.173], [9.542, 1.64, 16.032], [3.466, -0.036, 21.176], [5.71, 2.132, 22.051], [6.172, 2.247, 18.065], [0.562, 7.878, 13.893], [3.298, 4.032, 17.274], [4.752, 2.875, 15.353], [7.52, 6.244, 14.659], [3.899, 9.785, 17.842], [5.586, 6.993, 19.34], [9.304, 7.513, 22.083], [7.164, 1.352, 14.098], [2.2, 7.494, 14.768], [1.151, 1.809, 17.454], [1.553, 1.071, 14.713], [5.573, 9.737, 13.303], [4.071, 1.377, 17.324], [4.985, 6.12, 17.723], [7.638, 4.151, 15.165], [9.32, 2.05, 22.082], [1.546, 2.894, 12.635], [4.651, 2.558, 19.575], [1.869, 0.868, 12.828], [5.864, 4.494, 18.174], [4.498, 5.041, 21.324], [8.608, 2.609, 14.397], [0.157, 10.09, 12.022], [8.249, 8.105, 19.463]]}, "run_times": ["melt and quench of 2 cells with the learned potential PET-MAD, 64 runs (174 atoms): 2,227 to 6,177 s each on 4 vCPUs (AMD EPYC, Intel Xeon).", "r²SCAN relaxation, 127 runs (174 atoms): 573 to 6,241 s each on 16 vCPUs (AMD EPYC, Intel Xeon).", "HSE06 single point, 4 runs (174 atoms): 844 to 1,177 s each on 16 vCPUs (AMD EPYC)."]}